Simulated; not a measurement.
{"formula": "K2Na2CeO4", "space_group": "C2/m", "property": "band gap", "method": {"name": "HSE06, without phonons or spin–orbit coupling, but for the values that name the coupling", "program": "dft", "known_error": "In our three tests on gaps that end in an empty f level, HSE06 without spin–orbit coupling lay 0 to 1.1 eV above the measured optical gap."}, "notes": ["HSE06's band edges were sought on its k-mesh, at points where the ground state's bands lie at or near their edges, and where its own levels pointed to a narrower gap. So a place that symmetry doesn't fix is usually taken from those bands, and is only rough.", "Coordinates of k are in the reciprocal axes of the conventional cell."], "structure": {"cell": {"a": 12.542, "b": 3.656, "c": 8.759, "beta": 127.1}, "sites": [["K", "4i", 0.1822, 0, 0.7928], ["Na", "4i", 0.3536, 0, 0.6153], ["Ce", "2a", 0, 0, 0], ["O", "4i", 0.198, 0, 0.2833], ["O", "4i", 0.4375, 0, 0.0997]], "relaxed_in": "r²SCAN", "starting_structure": "a calculated one from the Alexandria database"}, "values": {"band_gap_eV": 3.72, "gap_type": "indirect, but nearly direct", "valence_top_at": "near k = (0, 0.22, 0)", "conduction_bottom_at": "Γ", "least_direct_gap_eV": 3.73, "least_direct_gap_at": "Γ", "band_gap_with_spin_orbit_eV": 3.66}, "ground_state": {"method": "r²SCAN", "program": "dft", "energy_above_hull_meV_per_atom": 8, "band_gap_eV": 2.58, "magnetic_order": "none"}, "notes_on_the_results": {"notes": ["The gap with spin–orbit coupling is HSE06's, less the 0.06 eV that the coupling takes from the gap in r²SCAN on this structure."]}, "run_times": {"this_property": ["HSE06 single point with band energies (9 atoms, 81 k-points, bands at 5 k-points): 67 s on 16 vCPUs (AMD EPYC).", "r²SCAN+SOC single point with band energies (9 atoms, 60 k-points, with a search for the band edges over many further k-points): 10 s on 16 vCPUs (AMD EPYC).", "Together these used 21 vCPU-minutes.", "Of these, the runs added for a study of the band edges with spin–orbit coupling (methods run: r²SCAN+SOC) used 2.7 vCPU-minutes.", "A calculation may also rest on runs that weren't added for it."]}}